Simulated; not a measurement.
{"property": "core-level binding energies and their shifts (XPS)", "surface": "Si(100)-(2×1), with one OH and one H on each dimer, and every OH on the same side of the row", "species": "imidazole (imidazole), adsorbed whole. No atom of it is within bonding distance of the surface. It accepts 1 hydrogen bond.", "structure_from": "r²SCAN+rVV10 in our DFT code relaxed it, after a search with a learned potential. It's the lowest structure found in which the adsorbate stays whole, and its reactions, which may lead lower, weren't searched for. In that functional it lies at -0.82 eV from the clean slab and the free adsorbate.", "series": ["Core levels after adsorption of aromatic rings on Si(100)-(2×1), with one OH and one H on each dimer, and every OH on the same side of the row, changing the ring", "Core levels after adsorption of imidazole on Si(100), changing how the surface is ended"], "slab": "The slab was cut from the bulk crystal, with 7 atomic layers and an H-capped back. The lowest 2 layers and their H are held. The best arrangements from annealing with the learned potential PET-MAD-S were at most 0.01 eV lower in DFT. Here its cell has 56 Si, 28 H, 4 O, 3 C and 2 N in all, on 1.18 nm², which makes 0.85 of the added species per nm². The clean face is metastable, as a rearranged form of a slab of 84 atoms lies about 0.8 eV lower in r²SCAN+rVV10.", "definition": "A binding energy is the energy that takes one electron out of that atom's core shell, with the other electrons relaxed and the nuclei held, as in the main line of an X-ray photoelectron spectrum (XPS). It counts from the clean face's vacuum level, with the substrate's own lines held where they are on the clean face, as spectra are aligned in practice. A measured spectrum counts from the sample's Fermi level, and so lies several eV lower, so it's the distances between the lines here, the substrate's included, that compare with one. A shift is this line less the other, so that a positive one is a higher binding energy. Its initial-state part is the change in the depth of the shell's Kohn–Sham level without a hole, and its final-state part is the rest, which is negative where the hole is better screened. Satellites, multiplets and vibrations are left out.", "method": "Plane-wave PAW DFT in VASP 6.6.1, in r²SCAN, HSE06 and PBEsol, all on that one structure, with a cutoff of 450 eV, real-space projectors, Gaussian smearing of 0.05 eV, a shifted 2×2 mesh, and the Coulomb kernel cut off across the vacuum. The PAW files are Si_GW, H, O, C and N_GW. Each energy is the difference of two self-consistent total energies, with and without the hole (ΔSCF). The hole is spherical and has no spin, and the rest of the core is frozen. The runs have no spin. The electron leaves the slab. Our own classical correction turns the thin slab, with a hole in every cell, into a thick solid with one hole. It treats the hole as a charge in a layered dielectric (after Komsa and Pasquarello, Phys. Rev. Lett. 110, 095505, 2013), whose permittivity is the slab's own answer to a field in r²SCAN. With a hole the bands' fillings are held, with few or no empty bands, so VASP's warnings of too few bands and of their order are expected. The energy is minimised until a step gains under 3 meV, or for at most 16 steps (twice, if those still gain over 30), in PBEsol from the ground state's orbitals, and then in each other functional from the last one's. That aims at the state which grows out of the ground state, though where the hole pulls an empty level down, electrons can drift into it. HSE06 took one point of that mesh, plus r²SCAN's change from there to the whole mesh. Charges are Bader's, from critic2, and count the hole's own. They're only a rough guide to a shift, since a hole makes its atom's basin swell, and the border between two atoms of one element moves easily. So a species' gain of Bader electrons overstates what the hole draws from the slab, most of all where its atom is bonded to the surface. A bond here is a distance within about 0.4 Å of the sum of two covalent radii.", "scale": "The calculation gives only differences, so each functional is made to match one measured line of each element, which no shift depends on: N 1s at 405.52 eV in NH3 gas (as given by Jana and Herbert, 2023); C 1s at 290.84 eV in CH4 gas (as given by Wang and Chong, 2025); Si 2p3/2 at 107.1 eV in SiH4 gas (our estimate from the 107.3 eV that Ozaki et al., 2016 give for Si 2p, which we take for the doublet's centre).", "known_errors": "Our lab check was on bare and ended faces of Si, Ge, diamond and SiC, small organic molecules on Si and Ge, and bare III–V faces. r²SCAN missed 31 measured shifts between two lines of one element in one sample by 0.12 eV on average, or 25% of their mean size (HSE06 by 0.12 eV and PBEsol by 0.14 eV), and by 0.6 at most, and had the right sign in 24 of the 25 of 0.2 eV or more. It missed 6 distances between lines of unlike elements by 0.17 eV on average, or 0.06% (HSE06 by 0.16 eV and PBEsol by 0.24 eV), and by 0.3 at most. In a change of those from one species or surface to another it missed by 0.23 eV, or 25% of the changes' mean size. That met our own marks. On the molecules by which we chose the PAW files, r²SCAN's shifts differed on average from those of all-electron PySCF, whose whole core relaxes, by 0.04 eV for N (1%; 8 molecules; 0.02 eV in the final-state part alone), 0.05 eV for C (1%; 10 molecules; 0.03 eV in the final-state part alone) and 0.18 eV for Si (7%; 6 molecules; 0.11 eV in the final-state part alone). In tests on a few insulators and semiconductors, a line moved by 0.03 eV on average and 0.16 at most with the holes twice as far apart, at the same coverage (21 holes, in PBEsol); by 0.03 eV on average and 0.10 at most with a thicker slab (9 holes, in PBEsol); by 0.01 eV on average and 0.08 at most with a finer k-mesh (15 holes, in PBEsol); by 0.03 eV on average and 0.13 at most with a cutoff of 600 eV and exact projectors (9 holes, in r²SCAN). No shift of a surface species from a free molecule was checked against measurements, and such a one also has the error of the face's vacuum level. The lines are for this coverage, and include the field of the species in the other cells. In three PBEsol tests outside metals, a quarter of the coverage moved a line by 0.14 to 0.37 eV, or 14 to 27% of the species' change to the vacuum level. A line also depends on its structure: bonds 0.02 Å shorter moved one molecule's Hf 4f by 0.22 eV.", "substrate": {"about": "Its own lines are of a hole on one atom near the clean slab's middle, which is only 6 Å under its outermost atoms, moved by their initial-state shifts to the mean of that element's atoms there.", "binding_energy_eV": {"Si 2p3/2": {"r²SCAN": 103.57, "HSE06": 103.68, "PBEsol": 103.71}}, "standard_deviation_of_those_atoms'_levels_in_r²SCAN_eV": {"Si": 0.15}, "electronic_permittivity_in_the_slab's_middle_in_r²SCAN": 11.2, "change_of_the_vacuum_level_from_the_clean_face's_in_r²SCAN_eV": -0.43}, "lines": [{"line": "N 1s", "atom": "N1", "which_is": "N in imidazole (which has no bond to the surface), bonded to 2 C", "atoms_like_it_with_itself": 1, "bond_lengths_ang": {"C": [1.32, 1.38]}, "hydrogen_bonds": ["accepted from O, 1.68 Å from the H"], "height_over_the_clean_face's_outermost_heavy_atom_ang": 1.5, "binding_energy_eV": {"r²SCAN": 404.2, "HSE06": 404.24, "PBEsol": 404.28}, "shifts": [{"from": "free imidazole's N bonded to 2 C", "eV": {"r²SCAN": -0.13, "HSE06": -0.14, "PBEsol": -0.16}, "initial-state_part_in_r²SCAN_eV": 1.38, "final-state_part_in_r²SCAN_eV": -1.51}], "in_r²SCAN": {"bader_charge_without_and_with_the_hole_e": [-1.3, -1.16], "species'_gain_of_bader_electrons_with_the_hole": 0.12, "correction_for_the_hole's_images_already_included_eV": 3.15}}, {"line": "C 1s", "atom": "C2", "which_is": "C in imidazole (which has no bond to the surface), bonded to H and 2 N", "atoms_like_it_with_itself": 1, "bond_lengths_ang": {"H": [1.08], "N": [1.32, 1.35]}, "height_over_the_clean_face's_outermost_heavy_atom_ang": 1.1, "binding_energy_eV": {"r²SCAN": 291.49, "HSE06": 291.58, "PBEsol": 291.46}, "shifts": [{"from": "free imidazole's C bonded to H and 2 N", "eV": {"r²SCAN": -0.43, "HSE06": -0.42, "PBEsol": -0.5}, "initial-state_part_in_r²SCAN_eV": 1.02, "final-state_part_in_r²SCAN_eV": -1.45}], "in_r²SCAN": {"bader_charge_without_and_with_the_hole_e": [1.07, -0.19], "species'_gain_of_bader_electrons_with_the_hole": 0.1, "correction_for_the_hole's_images_already_included_eV": 3.15}}, {"line": "N 1s", "atom": "N3", "which_is": "N in imidazole (which has no bond to the surface), bonded to H and 2 C", "atoms_like_it_with_itself": 1, "bond_lengths_ang": {"H": [1.01], "C": [1.35, 1.37]}, "height_over_the_clean_face's_outermost_heavy_atom_ang": 1.8, "binding_energy_eV": {"r²SCAN": 406.18, "HSE06": 406.21, "PBEsol": 406.18}, "shifts": [{"from": "free imidazole's N bonded to H and 2 C", "eV": {"r²SCAN": -0.55, "HSE06": -0.55, "PBEsol": -0.62}, "initial-state_part_in_r²SCAN_eV": 0.86, "final-state_part_in_r²SCAN_eV": -1.41}], "in_r²SCAN": {"bader_charge_without_and_with_the_hole_e": [-1.38, -1.29], "species'_gain_of_bader_electrons_with_the_hole": 0.1, "correction_for_the_hole's_images_already_included_eV": 3.18}}, {"line": "C 1s", "atom": "C4", "which_is": "C in imidazole (which has no bond to the surface), bonded to H, C and N", "atoms_like_it_with_itself": 1, "bond_lengths_ang": {"H": [1.08], "C": [1.37], "N": [1.38]}, "height_over_the_clean_face's_outermost_heavy_atom_ang": 2.5, "binding_energy_eV": {"r²SCAN": 290.68, "HSE06": 290.73, "PBEsol": 290.73}, "shifts": [{"from": "free imidazole's C bonded to H, C and N (the one at 290.84 eV in r²SCAN, 1.37 and 1.37 Å from its heavy neighbours)", "eV": {"r²SCAN": -0.16, "HSE06": -0.16, "PBEsol": -0.2}, "initial-state_part_in_r²SCAN_eV": 1.14, "final-state_part_in_r²SCAN_eV": -1.3}], "in_r²SCAN": {"bader_charge_without_and_with_the_hole_e": [0.59, -0.76], "species'_gain_of_bader_electrons_with_the_hole": 0.09, "correction_for_the_hole's_images_already_included_eV": 3.27}}, {"line": "C 1s", "atom": "C5", "which_is": "C in imidazole (which has no bond to the surface), bonded to H, C and N", "atoms_like_it_with_itself": 1, "bond_lengths_ang": {"H": [1.08], "C": [1.37], "N": [1.37]}, "height_over_the_clean_face's_outermost_heavy_atom_ang": 2.7, "binding_energy_eV": {"r²SCAN": 291.0, "HSE06": 291.05, "PBEsol": 291.04}, "shifts": [{"from": "free imidazole's C bonded to H, C and N (the one at 291.27 eV in r²SCAN, 1.37 and 1.37 Å from its heavy neighbours)", "eV": {"r²SCAN": -0.27, "HSE06": -0.26, "PBEsol": -0.32}, "initial-state_part_in_r²SCAN_eV": 1.02, "final-state_part_in_r²SCAN_eV": -1.29}], "in_r²SCAN": {"bader_charge_without_and_with_the_hole_e": [0.33, -0.74], "species'_gain_of_bader_electrons_with_the_hole": 0.09, "correction_for_the_hole's_images_already_included_eV": 3.27}}], "agreement_of_the_functionals": {"shifts_whose_sign_they_agree_on": 5, "shifts_whose_sign_they_disagree_on": 0, "their_mean_span": "0.05 eV, or 18% of the shifts' mean size"}, "structure": {"about": "In Å, with z along the outward normal. The atoms with lines are numbered, and the rest of the species and the slab's nearest atoms follow.", "cell_ang": [[10.872, 0.0, 0.0], [0.0, 10.872, 0.0], [0.0, 0.0, 24.0]], "atoms": ["N1 0.00 0.00 0.00", "C2 -0.43 1.17 -0.42", "N3 0.09 2.17 0.33", "C4 0.85 0.26 1.05", "C5 0.92 1.61 1.26", "H 1.34 -0.54 1.59", "H 1.47 2.20 1.97", "H -0.05 3.15 0.16", "H -1.11 1.34 -1.24", "H -0.48 -1.35 -0.88", "H -0.73 3.97 -1.64", "H 2.21 0.72 -0.81", "H -3.48 1.17 -1.63", "O -0.84 -2.05 -1.50", "O 2.55 1.28 -1.52", "Si -3.83 1.55 -3.03", "Si -2.02 2.48 -4.22", "Si -1.10 4.30 -3.05"]}, "run_times": ["the ground state of a slab in VASP, in PBEsol and then r²SCAN, with its answer to a field (93 atoms): 501 s on 16 vCPUs (AMD EPYC).", "the ground state of a slab in VASP, in PBEsol and then r²SCAN and then HSE06 (93 atoms): 419 s on 16 vCPUs (AMD EPYC).", "a core hole of a slab in VASP, in PBEsol and then r²SCAN, 5 runs (93 atoms): 210 to 343 s each on 16 vCPUs (AMD EPYC, Intel Xeon).", "a core hole of a slab in VASP, in PBEsol and then r²SCAN and then HSE06, 5 runs (93 atoms): 339 to 629 s each on 16 vCPUs (AMD EPYC, Intel Xeon)."]}